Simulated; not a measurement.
{"formula": "MnFe2O4", "space_group": "Fd-3m", "property": "the paramagnet's gap, local moments and mass enhancement, from its d electrons' repulsion", "method": {"name": "DFT+DMFT, starting from the crystal as relaxed in r²SCAN+U (U = 1.7 eV on Mn and 2.5 eV on Fe)", "program": "w2dynamics 1.1.5; Quantum ESPRESSO 7.5; TRIQS 4.0.2", "settings": {"double_counting": "following", "bands": "pbesol", "kelvin": 600, "anion_u": true}, "run_in": "PBEsol+DMFT at 600 K", "by_quantity": ["band gap: PBEsol+DMFT at 600 K, paramagnetic"], "in_general": "Dynamical mean-field theory solves open d shells' density–density repulsion by quantum Monte Carlo, without magnetic order, spin–orbit coupling or correlations between atoms. It starts from DFT, with a fixed U lowering anions' p levels. U is from linear response (±0.5 eV), and J 70% of the atom's. Gaps are mostly within 1 eV of measurement (Fe₂O₃'s is nearly doubled), γ within about threefold. Some Mott insulators stay metallic. This calculation starts from PBEsol's bands. In our tests its gaps on r²SCAN's and PBEsol's bands differed by up to about 0.8 eV, either way. On r²SCAN's its γ was lower in 9 of 10 metals, typically by 15%, and so further below measurement in 8. On r²SCAN's bands over a third of the high-spin oxides of Mn, Fe and Co didn't settle, and so got no values. On PBEsol's, the fluoride MnF₂'s gap is 2 to 4 eV too narrow. Quantum ESPRESSO gives the bands and U. TRIQS gives the orbitals and lattice sums, and w2dynamics the Monte Carlo, which TRIQS repeats. Our own scripts run the loop, fit the self-energy, and derive gaps, masses and γ.", "caveats": ["A broad band may give none, though it holds many states. The gap is found from a self-energy that is continued from imaginary frequencies, so gaps that differ by under about 0.4 eV may differ only by noise.", "Hund's coupling, the double counting and the use of a U on anions were chosen here to suit measured gaps, masses and heat capacities, perhaps including this crystal's.", "It is calculated as a normal spinel, with all the Mn on the tetrahedral sites. Real samples are partly inverted."]}, "values": {"paramagnet's_state_by_DMFT_(insulator_semimetal_bad_metal_damped_metal_or_Fermi_liquid)": "insulator", "paramagnet's_gap_by_DMFT_in_eV": 4.6, "magnetic_ions'_share_of_the_states_at_the_poorer_edge_of_the_gap_by_DMFT_taken_as_0_if_there_is_no_gap_or_a_wide_band_sets_it_in_%": 44, "mass_enhancement_by_DMFT": null, "electronic_heat_capacity_coefficient_γ_by_DMFT_per_formula_unit_in_mJ/(mol_K²)": null, "paramagnet's_largest_lasting_local_moment_along_one_axis_by_DMFT_in_μB": 4.8, "largest_instantaneous_local_moment_along_one_axis_by_DMFT_in_μB": 4.8}, "structure": {"origin_choice": 2, "cell": {"a": 8.532}, "sites": [["Mn", "8a", 0.125, 0.125, 0.125], ["Fe", "16d", 0.5, 0.5, 0.5], ["O", "32e", 0.2613, 0.2613, 0.2613]], "relaxed_in": "r²SCAN+U (U = 1.7 eV on Mn and 2.5 eV on Fe)", "starting_structure": "a measured one from the Crystallography Open Database"}, "notes_on_the_results": {"notes": ["DFT+DMFT of the paramagnet at 600 K, by w2dynamics and TRIQS on Quantum ESPRESSO's PBEsol bands without spin. The p levels are lowered by a fixed U, from linear response in other compounds: 8 eV on O. The d shells have U from linear response and J at 70% of the free atom's: 6.3 and 0.76 eV for Mn; 6.8 and 0.82 eV for Fe.", "The paramagnet is an insulator, with a gap of 4.6 eV, where the bands have none. In their nearest 0.5 eV, the main bodies of states are 4% Mn d and 44% Fe d on the filled side and 40% Mn d and 56% Fe d on the empty one.", "Mn's d shell holds 5.20 electrons with its share of the bonds (5.21 in the bands), and that number fluctuates by ±0.44. Electrons in each orbital, lowest level first: e 1.02 × 2; t₂ 1.05 × 3.", "Mn's moment is 4.80 μB at any instant, as a root mean square along one axis, and 4.78 μB of that lasts rather than being screened. Its d states peak at about −3.9, −3.2 and +2.6 eV from the middle of the gap.", "Fe's d shell holds 5.23 electrons with its share of the bonds (6.24 in the bands), and that number fluctuates by ±0.46. Electrons in each orbital, lowest level first: t₂g 1.02; t₂g 1.02 × 2; eg 1.08 × 2.", "Fe's moment is 4.78 μB at any instant, as a root mean square along one axis, and 4.75 μB of that lasts rather than being screened. Its d states peak at about −4.5, −2.5 and +2.7 eV from the middle of the gap. Peaks that lie over 1 eV away are rough, and may merge. A broad band may give none, though it holds many states. The gap is found from a self-energy that is continued from imaginary frequencies, so gaps that differ by under about 0.4 eV may differ only by noise."]}, "run_times": {"this_calculation": ["Quantum ESPRESSO, DFPT@PBEsol linear-response Hubbard U with its ground state (14 atoms, 2 perturbed atoms, coarse k- and q-meshes): 3.1 min on 16 vCPUs (AMD EPYC)."]}}